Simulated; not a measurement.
{"formula": "Cs4AcO4", "space_group": "C2/m", "property": "magnetic ground state among collinear orders", "method": {"name": "r²SCAN+rVV10", "program": "dft", "known_error": "On insulators without a U in our tests, it told rightly whether a magnet has a net moment or is an antiferromagnet in 124 of 135, missed measured ordered moments by 0.4 μB on average, and gave an order to 9 of 22 that really have none."}, "notes": ["The moments are spins alone, and a site's is that within a sphere whose radius is about 0.4 of its atom's shortest bond.", "A label such as O1 counts that element's sites, in the structure's order.", "The values with spin–orbit coupling rest on a further run, with no atom moved and the spins started along c. All the others leave it out.", "The ground state's two gaps alone don't show whether spin–orbit coupling has inverted the bands.", "Where the moments lie on non-metals, the gap in r²SCAN+rVV10 can be far narrower than a hybrid functional's."], "caution": "Some of these results are doubtful; see the notes after them.", "values": {"magnetic_order": "antiferromagnetic", "kind_of_order_is_decided_in_this_method": true, "net_moment_μB_per_formula_unit": 0.0, "site_moments_μB": {"Ac": [0.06, -0.06], "O1": [0.39, -0.39], "O2": [0.05, -0.05]}, "with_spin_orbit": {"sizes_of_spin_moments_μB": {"O": {"from": 0.05, "to": 0.36}}}, "without_it_on_the_same_k_points": {"sizes_of_spin_moments_μB": {"O": {"from": 0.06, "to": 0.39}}}, "list_of_orders": [{"order": "the ground state's order (spins opposed in none of the O1–O1 pairs at 3.99 Å, all at 4.41 Å, all at 7.09 Å and all at 7.16 Å)", "energy_meV_per_magnetic_atom": -1.9}, {"order": "spins opposed in none of the O1–O1 pairs at 3.99 Å, all at 4.41 Å, none at 7.09 Å and all at 7.16 Å", "energy_meV_per_magnetic_atom": -1.9}, {"order": "spins opposed in all of the O1–O1 pairs at 3.99 Å, half at 4.41 Å, half at 7.09 Å and half at 7.16 Å", "energy_meV_per_magnetic_atom": -0.8}, {"order": "parallel spins", "energy_meV_per_magnetic_atom": 0}]}, "structure": {"cell": {"a": 13.896, "b": 3.989, "c": 10.046, "beta": 123.7}, "sites": [["Cs", "4i", 0.1988, 0, 0.8061], ["Cs", "4i", 0.3962, 0, 0.5996], ["Ac", "2a", 0, 0, 0], ["O", "4i", 0.1712, 0, 0.2657], ["O", "4i", 0.4229, 0, 0.0781]], "relaxed_in": "r²SCAN+rVV10", "starting_structure": "a calculated one from the Alexandria database"}, "ground_state": {"method": "r²SCAN+rVV10", "program": "dft", "energy_above_hull_meV_per_atom": 67}, "notes_on_the_results": {"notes": ["By their coarse meshes of k-points, the list's energies can be several meV off.", "Spins are parallel out to 3.99 Å, and opposed in all of the O1–O1 pairs at 4.41 Å and in none at 4.79 Å. The spins form alternating (010) layers, 2.0 Å apart.", "This is the lowest state found from 12 collinear starts. The list's distances and energies, per magnetic atom, are from rougher runs with fewer k-points, on the structure relaxed from parallel spins. With the full k-points, and relaxed only where that promised a gain, this state lies 1.9 meV per magnetic atom below parallel spins. Relaxing this order promised next to no gain, so its structure is the one to which the parallel start relaxed. The list leaves out further states, from +0.2 up. The atoms that count as magnetic here are half of the O."]}}